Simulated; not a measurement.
{"formula": "La5Si4", "space_group": "P4_12_12", "property": "relaxed structure and formation energy", "method": {"name": "r²SCAN", "program": "dft", "known_error": "On alloys and other crystals with few anions or none in our tests, it missed measured formation enthalpies by 0.05 eV per atom and volumes by 1.5% on average. Its competing phases and elements may have used one too. Put on one zero, their energies agreed within 0.13 meV per atom in nine of ten, but about one magnetic run in fifty ended in another state."}, "notes": ["A learned potential took the relaxation's first steps, and DFT finished it. No distortion of lower symmetry was looked for, except any that an order of spins or orbitals brings, so the crystal may be unstable against one.", "The hull is built from a list of measured and predicted phases of these elements, in the same method. Most of those were relaxed by a learned potential and then loosely by DFT, which in a few left the potential's cell as it was.", "The states at the Fermi level are averaged over about 0.1 eV.", "A label such as La1 counts that element's sites, in the structure's order.", "The formation energy is relative to double hcp La and diamond Si."], "caution": "Some of these results are doubtful; see the notes after them.", "values": {"formation_energy_eV_per_atom": -0.767, "energy_above_hull_meV_per_atom": 6, "cohesive_energy_eV_per_atom": 5.03, "band_gap_eV": 0.0, "states_at_fermi_level_per_eV_per_atom": 0.71, "unenhanced_sommerfeld_coefficient_mJ_per_K2_per_mol_of_atoms": 1.66, "density_g_per_cm3": 5.25, "volume_Å3_per_atom": 28.35, "magnetic_order": "ferromagnetic", "kind_of_order_is_decided_in_this_method": false, "net_moment_μB_per_formula_unit": 2.0, "dimensions_of_bonding": 3, "is_polar": false, "nearest_neighbours_Å": {"Si–Si": 2.44, "La–Si": 3.05}, "neighbours": {"La1": "6 Si (2 at 3.20, 2 at 3.24 and 2 at 3.26 Å) and 8 La at 3.61 to 3.82 Å", "La2": "6 Si at 3.19 to 3.42 Å and 9 La at 3.69 to 4.22 Å", "La3": "6 Si at 3.05 to 3.21 Å and 9 La at 3.61 to 4.27 Å", "Si1": "1 Si at 2.44 Å and 8 La at 3.18 to 3.42 Å", "Si2": "1 Si at 2.44 Å and 7 La at 3.05 to 3.33 Å"}, "lowest_mixture_of_other_formulas": [{"formula": "La4Si3", "space_group": "I-43d", "share_of_atoms": 0.778, "formation_energy_eV_per_atom": -0.762, "structure_is_by_analogy": true}, {"formula": "LaSi", "space_group": "Cmcm", "share_of_atoms": 0.222, "formation_energy_eV_per_atom": -0.809, "structure_is_from": "the Materials Project"}], "energy_above_that_mixture_meV_per_atom": 6}, "measured": ["Measured at an unlisted temperature: a = 8.047 Å and c = 15.448 Å (Yang et al., Journal of Alloys and Compounds 334, 131, 2002; COD 1532392). The relaxed volume is 2.0% larger. In the measured cell, the relaxed fractional coordinates put every atom within 0.10 Å of its measured place.", "Measured: density 5.372 g/cm³ (X-ray).", "Measured: volume 27.78 Å³/atom (diffraction)."], "structure": {"cell": {"a": 8.048, "c": 15.755}, "sites": [["La", "4a", 0.1924, 0.1924, 0], ["La", "8b", 0.011, 0.6206, 0.697], ["La", "8b", 0.0225, 0.1261, 0.6255], ["Si", "8b", 0.0797, 0.2895, 0.809], ["Si", "8b", 0.1705, 0.8042, 0.9565]], "relaxed_in": "r²SCAN", "before_relaxation": {"source": "a measured one from the Crystallography Open Database", "space_group": "P4_12_12", "cell": {"a": 8.047, "c": 15.448}, "sites": [["La", "4a", 0.1922, 0.1922, 0], ["La", "8b", 0.013, 0.6246, 0.6991], ["La", "8b", 0.0186, 0.1253, 0.6258], ["Si", "8b", 0.0735, 0.285, 0.8102], ["Si", "8b", 0.1735, 0.8069, 0.9505]]}}, "notes_on_the_results": {"notes": ["Another structure of this formula, one built by analogy with a form of La₅Ge₄, in space group Pnma, lies 4 meV per atom above the crystal, which counts as a tie, and has nearly the same volume.", "The relaxed crystal is itself among the listed phases, one from the Materials Project, and the Materials Project or the COD lists a sample in its space group.", "The magnetic order is undecided, since the lowest states are too close to rank with confidence. DFT often gives a metal weak moments that the real one lacks, so this one's may not be real."]}, "run_times": {"relaxation_and_ground_state": ["The learned potential PET-MAD, first guess at the structure, which DFT may not use (36 atoms): 25 s on 4 vCPUs (AMD EPYC).", "r²SCAN single point (36 atoms, 8 k-points, spin-polarised): 74 s on 4 vCPUs (AMD EPYC).", "r²SCAN single point, 7 runs: from 18 s (36 atoms, 36 k-points, light settings) to 5.3 min (72 atoms, 32 k-points, spin-polarised, light settings) on 16 vCPUs, summing to 17 min.", "r²SCAN relaxation (36 atoms, 75 k-points, spin-polarised, 6 steps): 3.7 min on 16 vCPUs (AMD EPYC).", "r²SCAN single point, 2 runs (spin-polarised, light settings): 7.5 min (36 atoms, 36 k-points) and 27 min (72 atoms, 32 k-points) on 16 vCPUs (AMD EPYC).", "r²SCAN relaxation, with its SCF unconverged, 2 runs (72 atoms, spin-polarised): 15 min (20 k-points) and 16 min (24 k-points) on 16 vCPUs (AMD EPYC).", "r²SCAN relaxation, with its SCF unconverged (72 atoms, 64 k-points, spin-polarised, 4 steps): 2.3 h on 32 vCPUs (AMD EPYC).", "r²SCAN relaxation, 2 runs (72 atoms, spin-polarised): 72 min (64 k-points, 2 steps) and 97 min (24 k-points, 6 steps) on 32 vCPUs (AMD EPYC).", "r²SCAN relaxation (72 atoms, 20 k-points, spin-polarised, 5 steps): 11 min on one H100 GPU.", "r²SCAN single point with band energies (36 atoms, 128 k-points, bands at 43 k-points, spin-polarised): 3.9 min on 16 vCPUs (AMD EPYC).", "Together these used 188 vCPU-hours and 11 min of an H100."]}}